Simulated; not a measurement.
{"what": "The passage of one Au atom through monolayer 1H-MoS₂ with a 21.8° tilt boundary of pentagons and heptagons, with Mo–Mo bonds.", "series": ["Metals through monolayer 1H-MoS₂ with a 21.8° tilt boundary of pentagons and heptagons, with Mo–Mo bonds (the metal changes)", "Au through openings in monolayer 1H-MoS₂ (the opening changes)"], "method": "Plane-wave PAW DFT in our DFT code, with a smooth cutoff about 450 eV, Gaussian smearing of 0.01 eV, a dipole correction and a search for lower electronic states at each minimum and top. Structures, and every value that names no other method, are from r²SCAN+rVV10 on Γ alone, at its own lattice constant. The values of HSE06+rVV10, rev-vdW-DF2, RPBE are single points at those structures, and not their own minima or saddles. HSE06's rVV10 has our DFT code's own fitted damping. RPBE has no dispersion. Each value under energies includes the change that r²SCAN+rVV10 gave on a Γ-centred 3×3 k-mesh. The periodic cell is neutral, with one guest, and the sheet free-standing, with no substrate, metal film or field. Energies are static, with no zero-point or thermal terms, and with collinear spin and no spin–orbit coupling.", "search": "The learned potential PET-MAD-S 1.6 proposed the structures: it dropped the atom on up to ten spots of each face (or of one, where they're alike) and put it at 16 random places in the sheet, all within 2.6 Å of the defect's middle, and relaxed 7 ways through, of which 1 had its minima relaxed in DFT. The minima and tops given here were then relaxed in r²SCAN+rVV10, with every atom free and the cell fixed, the tops by a climbing elastic band. The atom was also dropped into the widest channel in r²SCAN+rVV10 itself. The path is the lowest over all those hops, which may be joined through copies by symmetry. Hops that looked far lower than the highest weren't climbed. No path was tried on which the atom stays behind in place of one of the sheet's, so a lower route may exist. The landings and the path were chosen on the coarser k-mesh. In choosing the deepest minimum, one more within 0.15 eV of the lowest was also compared on the finer one.", "lab_check": "The barriers are unchecked, as we found no measured one for a metal's passage through a known opening. Against related measurements, mostly on supported sheets or bulk crystals, r²SCAN+rVV10 missed two of our marks. Taking a top under the free atom's energy plus 0.3 eV as passable, it gave 4 of 5 reported outcomes (3 of them inferred with DFT's help), but not the only one that was blocked, Au at bilayer silica. For K on graphene it gave a binding 46% (0.46 eV) stronger, and a height just over 7% lower, than those on graphite, against marks of 25% and 7%. It met our marks on 6 bond lengths in graphene's holes (1.2% off on average; 4 are EXAFS fits of N-doped carbon powders) and on adatoms' sites and magnetism (5 of 6 right, but not Co's site).", "known_errors": "The search can miss a lower path or minimum. A second one, with other random starts and twice the effort, moved 5 of 58 random cases' barriers by over 0.1 eV: one down by 0.4 eV (53%), and four up by 8 to 14%. Another learned potential led DFT to a barrier over 0.1 eV lower in 2 of 27 (by 4 to 5%), and to such a deeper minimum in 1 of 28 (by 7% of its binding). Cells about twice as large moved 10 barriers by 0.05 eV on average (1.5% of their mean, but 45% of the smallest), and their binding energies by up to 7%, though the cases that depend most on the k-mesh weren't among them. In 4 cases VASP, on the same structures, differed by up to 0.02 eV in the barrier (at most 8%) and up to 0.13 eV in the binding energy (29% of that one).", "definitions": "A minimum counts if the guest has pulled none of the sheet's atoms from its place and lies within 3.4 Å of the defect's axis, or else only where no other was found. A landing is the lowest such one that an atom dropped from that side relaxed into, which can lie within the sheet, or at which the proposed paths stopped at over 2.1 Å from the middle on that side, if the way from there has the same top. A barrier is the path's top over that landing, so it leaves out the energy to get away again afterwards. The binding energy is the free atom's and the empty sheet's, less that of the deepest minimum that counts, which needn't lie on the path. A height is over the sheet's middle plane, as that lies about the atom. The solid metal is fcc Au.", "empty_sheet": {"cell": "Mo40S80", "unstrained_lattice_constant_A": 3.172, "faces_are_alike": true, "widest_straight_channel_radius_to_the_nuclei_A": 2.07, "cell_moment_muB": {"r²SCAN+rVV10": 0.0, "HSE06+rVV10": 0.0, "rev-vdW-DF2": 0.0, "RPBE": 0.0}, "highest_filled_and_lowest_empty_level_from_the_upper_vacuum_eV": {"r²SCAN+rVV10": [-5.43, -5.31], "HSE06+rVV10": [-5.77, -5.17]}, "about": "The cell holds two opposed boundaries, 10.5 Å apart, and its sides were relaxed before the guest came. The second has the other element's like bonds, and the levels can be its."}, "free_atom_moment_muB": {"r²SCAN+rVV10": 1.0, "HSE06+rVV10": 1.0, "rev-vdW-DF2": 1.0, "RPBE": 1.0}, "energies": {"barrier_from_above_eV": {"r²SCAN+rVV10": 2.06, "HSE06+rVV10": 1.88, "rev-vdW-DF2": 2.13, "RPBE": 2.49}, "binding_energy_eV": {"r²SCAN+rVV10": 2.56, "HSE06+rVV10": 2.56, "rev-vdW-DF2": 2.26, "RPBE": 1.34}, "top_over_the_free_atom_eV": {"r²SCAN+rVV10": -0.5, "HSE06+rVV10": -0.68, "rev-vdW-DF2": -0.13, "RPBE": 1.15}, "deepest_minimum_over_the_solid_metal_eV": {"r²SCAN+rVV10": 1.26}, "top_over_the_solid_metal_eV": {"r²SCAN+rVV10": 3.31}, "deepest_minimum_over_an_adatom_on_the_perfect_sheet_eV": {"r²SCAN+rVV10": -1.51, "HSE06+rVV10": -1.76, "rev-vdW-DF2": -1.36, "RPBE": -1.01}, "top_over_an_adatom_on_the_perfect_sheet_eV": {"r²SCAN+rVV10": 0.54, "HSE06+rVV10": 0.12, "rev-vdW-DF2": 0.77, "RPBE": 1.48}}, "agreement": {"barrier_from_above": "The 4 functionals span 0.61 eV (30% of r²SCAN+rVV10's value), and agree on the sign.", "binding_energy": "The 4 functionals span 1.22 eV (48% of r²SCAN+rVV10's value), and agree on the sign.", "top_over_the_free_atom": "The 4 functionals span 1.83 eV (366% of r²SCAN+rVV10's value), and differ in sign."}, "rates": {"about": "log₁₀ of the passages a second of an atom at the upper landing, by Arrhenius's law with an assumed, and not calculated, attempt frequency of 10¹³ per second. It leaves out getting away on the far side, and the atom's leaving by easier ways.", "at_100_C": {"r²SCAN+rVV10": -14.8, "HSE06+rVV10": -12.4, "rev-vdW-DF2": -15.8, "RPBE": -20.6, "spread_in_decades": 8.2}, "at_400_C": {"r²SCAN+rVV10": -2.4, "HSE06+rVV10": -1.1, "rev-vdW-DF2": -2.9, "RPBE": -5.6, "spread_in_decades": 4.6}}, "landing_from_above": {"height_A": 2.34, "nearest_neighbours_A": {"S": [2.63, 2.63], "Mo": [2.73, 2.73]}, "guest_hirshfeld_moment_muB": 0.01, "guest_bader_charge_e": 0.02, "largest_move_of_a_sheet_atom_A": 0.22, "cell_moment_muB": {"r²SCAN+rVV10": 1.0, "HSE06+rVV10": 1.0, "rev-vdW-DF2": 1.0, "RPBE": 1.0}, "highest_filled_and_lowest_empty_level_from_the_upper_vacuum_eV": {"r²SCAN+rVV10": [-5.33, -5.18], "HSE06+rVV10": [-5.66, -5.04]}}, "top_of_the_path": {"height_A": -0.0, "nearest_neighbours_A": {"S": [2.48, 2.48], "Mo": [2.51, 2.51, 2.51, 2.51]}, "guest_hirshfeld_moment_muB": 0.13, "guest_bader_charge_e": -0.33, "largest_move_of_a_sheet_atom_A": 0.35, "cell_moment_muB": {"r²SCAN+rVV10": 1.0, "HSE06+rVV10": 1.0, "rev-vdW-DF2": 1.0, "RPBE": 1.0}, "highest_filled_and_lowest_empty_level_from_the_upper_vacuum_eV": {"r²SCAN+rVV10": [-5.46, -5.25], "HSE06+rVV10": [-5.8, -5.11]}, "energy_of_bending_the_sheet_alone_eV": 2.22}, "path": {"about": "From above to below, in r²SCAN+rVV10, without the finer mesh. Energies count from the landing from above, and the images' include the smearing's entropy.", "steps": [{"minimum_eV": 0.0, "height_A": 2.34, "nearest_neighbours_A": {"S": [2.63, 2.63], "Mo": [2.73, 2.73]}}, {"hop": "climbed", "top_eV": 2.06, "images_height_A": [2.34, 1.57, 1.6, 1.03, -0.0, -0.96, -1.43, -1.81, -2.36], "images_eV": [0.0, 0.12, 0.12, 0.41, 2.06, 0.51, 0.08, 0.15, 0.01], "images_cell_moment_muB": [1.0, 1.0, 1.0, 1.0, 1.0, 1.0, 1.0, 3.0, 3.0], "its_dips_relaxed": [{"minimum_eV": 0.06, "height_A": -1.47, "nearest_neighbours_A": {"S": [2.36, 2.55, 2.55], "Mo": [2.65, 2.65, 2.81, 2.81]}}]}, {"minimum_eV": 0.0, "height_A": -2.34, "nearest_neighbours_A": {"S": [2.63, 2.63], "Mo": [2.73, 2.73]}}], "crosses_this_far_from_the_axis_A": 0.1}, "structures": {"about": "Cartesian positions in Å, from r²SCAN+rVV10, of the guest and of 24 of the sheet's atoms about its way.", "cell": [[16.932, 0.0, 0.0], [0.0, 20.971, 0.0], [0.0, 0.0, 17.0]], "empty": ["Mo 1.95 1.17 0.00", "S 0.56 2.29 1.57", "S 0.56 2.29 -1.57", "S -2.35 -3.32 1.53", "S -2.35 -3.32 -1.53", "S -4.81 -1.44 -1.61", "Mo -1.20 -1.83 0.00", "S -4.81 1.44 -1.61", "Mo -1.20 1.83 0.00", "S -2.35 3.32 1.53", "S -2.35 3.32 -1.53", "Mo -3.78 0.00 0.00", "S -1.87 0.00 1.51", "S -1.87 0.00 -1.51", "Mo 1.17 4.10 0.00", "S 3.65 1.44 1.61", "S 3.65 1.44 -1.61", "Mo 1.17 -4.10 0.00", "Mo 1.95 -1.17 0.00", "S 0.56 -2.29 1.58", "S 0.56 -2.29 -1.57", "S 3.65 -1.44 1.61", "S 3.65 -1.44 -1.61", "Mo 4.69 0.00 0.00"], "landing_from_above": ["Au 0.98 0.00 2.46", "Mo 1.88 1.22 0.19", "S 0.51 2.47 1.69", "S 0.58 2.31 -1.48", "S -2.39 -3.40 1.57", "S -2.35 -3.34 -1.52", "S -4.78 -1.43 -1.59", "Mo -1.19 -1.92 0.07", "S -4.78 1.43 -1.59", "Mo -1.19 1.92 0.07", "S -2.39 3.40 1.57", "S -2.35 3.34 -1.52", "Mo -3.75 0.00 0.04", "S -1.81 0.00 1.54", "S -1.78 0.00 -1.40", "Mo 1.18 4.15 0.03", "S 3.69 1.51 1.71", "S 3.58 1.42 -1.48", "Mo 1.18 -4.15 0.03", "Mo 1.88 -1.22 0.18", "S 0.51 -2.47 1.69", "S 0.58 -2.31 -1.48", "S 3.69 -1.51 1.71", "S 3.58 -1.42 -1.48", "Mo 4.66 0.00 0.11"], "top_of_the_path": ["Au -0.05 0.00 0.00", "Mo 2.09 1.30 0.00", "S 0.56 2.48 1.54", "S 0.56 2.48 -1.54", "S -2.44 -3.50 1.59", "S -2.44 -3.50 -1.59", "S -4.83 -1.47 -1.61", "Mo -1.35 -2.15 0.00", "S -4.83 1.47 -1.61", "Mo -1.35 2.15 0.00", "S -2.44 3.50 1.59", "S -2.44 3.50 -1.59", "Mo -3.85 0.00 0.00", "S -2.00 0.00 1.54", "S -2.00 0.00 -1.54", "Mo 1.18 4.20 0.00", "S 3.73 1.48 1.64", "S 3.73 1.48 -1.64", "Mo 1.18 -4.20 0.00", "Mo 2.09 -1.30 0.00", "S 0.56 -2.48 1.54", "S 0.56 -2.48 -1.54", "S 3.73 -1.48 1.64", "S 3.73 -1.48 -1.64", "Mo 4.73 0.00 0.00"]}, "run_times": ["relaxation with r²SCAN+rVV10 in our DFT code (3 atoms): 6 s on 8 vCPUs (AMD EPYC).", "starting structures, relaxed by the learned potential PET-MAD-S 1.6 (120 atoms): 82 s on 4 vCPUs (AMD EPYC).", "relaxation with r²SCAN+rVV10 in our DFT code (120 atoms): 46 s on 16 vCPUs (AMD EPYC).", "r²SCAN+rVV10 relaxations in our DFT code, with searches for lower electronic states, 9 runs (120 to 121 atoms): 256 to 1,857 s each on 16 vCPUs (AMD EPYC, Intel Xeon).", "a search for resting places and paths, by the learned potential PET-MAD-S 1.6 (121 atoms): 1,166 s on 8 vCPUs (AMD EPYC).", "r²SCAN+rVV10 climbing elastic band in our DFT code, with a search for lower electronic states at its top (121 atoms): 3,761 s on 16 vCPUs (AMD EPYC).", "single points in our DFT code, with searches for lower electronic states, by r²SCAN+rVV10, rev-vdW-DF2, RPBE, 5 runs (1 to 121 atoms): 32 to 2,022 s each on 16 vCPUs (AMD EPYC, Intel Xeon 6975P-C).", "HSE06+rVV10 single point in our DFT code, started from r²SCAN+rVV10's, with searches for lower electronic states, 4 runs (1 to 121 atoms): 14 to 173 s each on one H200.", "single points in our DFT code, with searches for lower electronic states, by r²SCAN+rVV10 (120 atoms): 971 s on 16 vCPUs (AMD EPYC).", "r²SCAN+rVV10 relaxation of the solid metal in our DFT code (1 atoms): 7 s on 8 vCPUs (AMD EPYC)."]}